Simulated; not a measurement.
{"formula": "RbAuO2", "space_group": "Cmcm", "property": "band gap under pressure", "method": {"name": "r²SCAN, from cells of slightly less and more volume with the shape and atoms relaxed, at 0 K", "program": "dft", "known_error": "In our tests of r²SCAN on nine mostly stiff crystals without moments, the gap's dE/d ln V was on average 1.0 eV from the measured one and its dE/dP 7 meV per GPa, though a soft crystal's error per GPa can be many times that."}, "notes": ["The slopes leave out spin–orbit coupling, which can change them.", "The remaining notes are on the crystal's structure and ground state.", "In our tests on compounds of Rh, Ir, Pd, Pt or Au with oxygen or a halogen, the gap in r²SCAN was typically 30 to 50% narrower than HSE06's, which may itself be too wide."], "caution": "Some of these results are doubtful; see the notes after them.", "values": {"gap_slope_with_pressure_meV_per_GPa": 13.7, "gap_slope_with_log_volume_eV": -0.27, "least_direct_gap_slope_with_log_volume_eV": -0.21, "hydrostatic_bulk_modulus_GPa": 19.4}, "structure": {"cell": {"a": 4.674, "b": 12.279, "c": 6.034}, "sites": [["Rb", "4c", 0, 0.2, 0.25], ["Au", "4c", 0, 0.4975, 0.25], ["O", "8f", 0, 0.3921, -0.0048]], "relaxed_in": "r²SCAN", "starting_structure": "a measured one from the Crystallography Open Database"}, "ground_state": {"method": "r²SCAN", "program": "dft", "energy_above_hull_meV_per_atom": 0, "band_gap_eV": 1.95, "band_gap_with_spin_orbit_eV": 1.98, "magnetic_order": "none"}, "notes_on_the_results": {"notes": ["With 2% less and more volume (steps of 0.02 in ln V), and the shape and atoms relaxed, the pressure changes by +0.39 and −0.38 GPa, which is a bulk modulus of 19.4 GPa. Each 1% of volume changes a by 1.04%, b by −0.08% and c by 0.03%.", "The r²SCAN gap changes by +6 meV when squeezed and by −5 meV when stretched, so dE/d ln V is −0.27 eV and dE/dP is 13.7 meV per GPa.", "The least direct gap changes by +4 meV when squeezed and by −4 meV when stretched, so its dE/d ln V is −0.21 eV and its dE/dP is 10.9 meV per GPa.", "A slope of under 1 eV in the volume is within the method's error, so even its sign is unsure."]}, "run_times": {"this_property": ["r²SCAN relaxation in a fixed cell, 6 runs (8 atoms, 216 k-points): from 9 s (1 step) to 14 s (3 steps) on 16 vCPUs (AMD EPYC), summing to 66 s.", "r²SCAN single point with band energies, 3 runs (8 atoms, 48 k-points): from 13 s (bands at 39 k-points) to 14 s (bands at 58 k-points) on 4 vCPUs (AMD EPYC), summing to 41 s.", "Together these used 20 vCPU-minutes."]}}